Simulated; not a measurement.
{"formula": "LuBiO3", "space_group": "Pnma", "property": "point defect", "of": {"defect": "Sn on Bi's site"}, "method": {"name": "DD-RSH-CAM supercell at one k-point, with the atoms held where r²SCAN left them after a search in PBEsol, and corrected for its size", "program": "VASP 6.6.1, with our DFT code for the band gap and the permittivities, and pydefect 0.10.1 for the correction", "known_error": "Seventeen donors' levels were 0.19 eV from measured ones on average, but the six deeper than 0.1 eV were 0.4 off and the worst 1.7."}, "notes": ["Charges from +1 to −1 were calculated, in a supercell of 80 atoms whose images lie 11.4 Å apart. There, at one mean-value k-point, away from Γ, VASP relaxed nine defect structures with PBEsol, and then, with r²SCAN, the best at each charge that the defect held. A relaxation stops, often at its first step in the second functional, once it is predicted to gain under 4 meV more in the first or 8 meV in the second, and that gain is counted. One that runs out of steps may have up to 50 meV left. The size correction (after Kumagai and Oba) uses a static permittivity of 25 to 45 by axis.", "Only the nearest neighbours are listed, so longer bonds may be left out.", "In our tests on nine oxides of Zn, Cd or main-group metals, DD-RSH-CAM's gap was always wider than the measured one, by 0.7 eV on average. So this gap may be too wide, and levels may lie nearer one edge or both than is given.", "The remaining notes are on the crystal's structure and ground state.", "With spin–orbit coupling a gap in r²SCAN is usually too narrow, so it needn't be nearer the real one than the gap without."], "caution": "Some of these results are doubtful; see the notes after them.", "structure": {"cell": {"a": 6.122, "b": 8.282, "c": 5.683}, "sites": [["Lu", "4a", 0, 0, 0], ["Bi", "4c", 0.0333, 0.25, 0.4878], ["O", "4c", 0.4538, 0.25, 0.639], ["O", "8d", 0.1828, 0.5635, 0.669]], "relaxed_in": "r²SCAN", "starting_structure": "a calculated one from the Open Quantum Materials Database"}, "values": {"host_band_gap_eV": 4.5, "stable_charges": [1, -1], "transition_levels": [{"charges": "+1/-1", "above_valence_band_eV": 2.58, "below_conduction_band_eV": 1.91}]}, "ground_state": {"method": "r²SCAN", "program": "our DFT code", "energy_above_hull_meV_per_atom": 36, "magnetic_order": "none"}, "notes_on_the_results": {"notes": ["VASP then ran DD-RSH-CAM on three of the defect's structures and on the perfect cell, with the atoms held. Those are the states that were stable in r²SCAN or might become so, and the hybrid hasn't tested any other charge. The valence-band top is the perfect cell's highest level, moved by r²SCAN's step from its k-point to the true top, and the gap of 4.5 eV is DD-RSH-CAM's by our DFT code. These values leave out spin–orbit coupling, which narrows the ground state's gap by 0.46 eV. DD-RSH-CAM's share of exact exchange falls from 100% at short range to 19% at long range, which is the inverse of the crystal's electronic permittivity, and is half way between at 0.3 Å.", "As the Fermi level rises through the gap, the defect's charge goes from +1 to −1. (+1/−1) lies 2.58 eV above the valence-band top and 1.91 eV below the conduction-band bottom. It takes more than one electron at once (negative U), and there the charge 0 lies 0.31 eV higher.", "Counting from the valence-band top, the study from r²SCAN's energies, in HSE06's gap of 4.0 eV, has (+1/−1) at 2.08 eV. That puts (+1/−1) 1.88 eV below HSE06's conduction-band bottom.", "At a charge of −1, it has 3 O at 2.17 Å, where Bi had 3 O at 2.18 to 2.22 Å. At a charge of +1, it has 6 O at 2.04 to 2.26 Å, where Bi had 3 O at 2.18 to 2.22 Å, and lies 0.4 Å off the site.", "Another form of this crystal is 5 meV per atom lower, so this one may be unstable to a distortion that this supercell can't hold.", "The remaining notes are on the crystal's structure and ground state.", "Without spin–orbit coupling, a wide gap in r²SCAN of an oxide of Bi is typically within about 10% of the measured edge of absorption."]}, "run_times": {"this_property": ["Our DFT code, r²SCAN DFPT permittivity and Born charges with their ground state (20 atoms, 36 k-points, further k-points of its own for the field's response): 23 s on 16 vCPUs (AMD EPYC).", "Our DFT code, RPA@r²SCAN dielectric matrix at one q-point with its ground state (20 atoms, 2 k-points, 1,202 empty bands, 150 eV screening cutoff): 35 s on 16 vCPUs (AMD EPYC).", "Our DFT code, DD-RSH-CAM single point (20 atoms, 24 k-points): 99 s on 16 vCPUs (AMD EPYC).", "Our DFT code, DD-RSH-CAM's screened stand-in single point with band energies (20 atoms, 24 k-points, bands at 3 k-points): 2.2 min on 16 vCPUs (AMD EPYC).", "Our DFT code, r²SCAN single point (20 atoms, 36 k-points): 10 s on 4 vCPUs (AMD EPYC).", "Our DFT code, HSE06 single point with band energies (20 atoms, 24 k-points, bands at 3 k-points): 95 s on 16 vCPUs (AMD EPYC).", "Our DFT code, r²SCAN single point with band energies (20 atoms, 64 k-points, bands at 4 k-points): 17 s on 4 vCPUs (AMD EPYC).", "Our DFT code, r²SCAN DFPT Γ-point phonons, permittivity and Born charges with their ground state (20 atoms, 36 k-points, further k-points of its own for the field's response): 74 s on 16 vCPUs (AMD EPYC).", "pydefect, finite-size charge corrections, 10 runs: 2 to 3 s each on 4 vCPUs (AMD EPYC), summing to 27 s.", "Its runs, timed or not, include those on the perfect crystal, and the semilocal search for the defect's structures."]}}